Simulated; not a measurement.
{"formula": "La6CoAu2N", "space_group": "P2_1/c", "property": "Mössbauer parameters", "of": {"nucleus": "197Au"}, "method": {"name": "r²SCAN", "program": "dft", "known_error": "Those of linear gold(I) were 11 to 38% too small, and those of square-planar gold(III) up to 1.9 mm/s off, most of all where the measured one is near zero."}, "notes": ["Spin–orbit coupling is left out, which can move the gradients at and beside Au. In our tests it moved some heavy elements' by next to nothing, and Bi's in Bi₂Se₃ by over half.", "Where the asymmetry is near 1, the signs and Vzz's axis say little.", "The line was fitted to shifts from −1.47 to +2.45 mm/s, so one outside that range may be further off."], "values": {"sites": {"Au": {"isomer_shift_mm_per_s": null, "quadrupole_splitting_mm_per_s": -1.65, "Vzz_1e21_V_per_m2": -13.9, "asymmetry": 0.85, "Vzz_axis": "at 64° to its shortest bond (to La)"}}}, "structure": {"cell": {"a": 6.97, "b": 7.487, "c": 12.546, "beta": 123.38}, "sites": [["La", "4e", 0.1477, 0.0252, 0.263], ["La", "4e", 0.2556, 0.6903, 0.0587], ["La", "4e", 0.3683, 0.2037, 0.052], ["Co", "2a", 0, 0, 0], ["Au", "4e", 0.3009, 0.0858, 0.7572], ["N", "2d", 0.5, 0, 0.5]], "relaxed_in": "r²SCAN", "starting_structure": "a calculated one from the Alexandria database"}, "ground_state": {"method": "r²SCAN", "program": "dft", "energy_above_hull_meV_per_atom": 78, "magnetic_order": "none"}, "notes_on_the_results": {"notes": ["The parameters are for atoms at rest. Velocities are for the γ ray of 77.3 keV. The splitting has the sign of eQVzz, for the ground level's tabulated quadrupole moment Q of +547 mb (Stone, IAEA, INDC(NDS)-0833, 2021).", "At Au the isomer shift comes out as +7.30 mm/s.", "By Löwdin's projections in the DFT code, Au's d orbitals hold 9.54 electrons, and dxy + dx²−y² − (dxz + dyz)/2 − dz² is 0.00, with z along the axis of Vzz. These counts move charge from anions to cations, so they compare only between sites with like neighbours, and to about 0.03 electron. A positive imbalance makes Vzz more positive, but uneven p orbitals, which aren't counted, often outweigh it.", "The isomer shift is against a source in Pt, from the density at the nucleus by a straight line that is fitted to the measured shifts of 12 sites. It misses those by nearly a fifth of their range, so the shift isn't given as a value."]}, "run_times": {"this_property": ["r²SCAN single point with electric field gradients (20 atoms, 350 k-points): 70 s on 16 vCPUs (Intel Xeon).", "r²SCAN single point with electric field gradients on a coarser k-mesh as a check (20 atoms, 168 k-points): 4.7 min on 4 vCPUs (Intel Xeon).", "r²SCAN single point (20 atoms, 168 k-points): 88 s on 16 vCPUs (Intel Xeon).", "Together these used 61 vCPU-minutes."]}}